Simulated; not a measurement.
{"formula": "LaCuGa2Si", "space_group": "Imm2", "property": "plasma frequency and Fermi velocity", "method": {"name": "r²SCAN", "program": "The DFT code and BoltzTraP2 26.3.1", "known_error": "In our tests on 28 metals, its plasma frequencies missed the measured ones by 13% in the median and were mostly too high, most of all in the magnets Fe and FeSn, at 1.7 and 2.6 times the measured."}, "notes": ["BoltzTraP2 interpolated the bands from 2573 irreducible k-points. The sums over the Fermi surface are at 300 K, without spin–orbit coupling. The plasma frequency is Drude's, unscreened. All electrons are taken to have one mean free path λ, which isn't calculated. Correlations that make electrons heavier are left out."], "values": {"plasma_frequency_eV": 3.67, "rms_fermi_velocity_1e5_m_per_s": 6.16, "resistivity_times_mean_free_path_1e-16_ohm_m2": 24.2, "lowest_plasma_frequency_eV": 2.81, "highest_plasma_frequency_eV": 4.42, "resistivity_times_mean_free_path_along_best_axis_1e-16_ohm_m2": 17.2, "resistivity_times_mean_free_path_along_worst_axis_1e-16_ohm_m2": 36.2}, "structure": {"cell": {"a": 4.244, "b": 4.304, "c": 10.15}, "sites": [["La", "2a", 0, 0, 0], ["Cu", "2b", 0, 0.5, 0.2432], ["Ga", "2a", 0, 0, 0.3793], ["Ga", "2b", 0, 0.5, 0.7485], ["Si", "2a", 0, 0, 0.6207]], "relaxed_in": "r²SCAN", "starting_structure": "a calculated one from the Alexandria database"}, "ground_state": {"method": "r²SCAN", "program": "dft", "energy_above_hull_meV_per_atom": 51, "magnetic_order": "none"}, "notes_on_the_results": {"notes": ["The plasma frequency is 4.42 eV along b, 3.59 along a and 2.81 along c, with a root mean square of 3.67. On their own k-mesh, these sums have 0.25 states per eV and atom at the Fermi level.", "The resistivity times λ is 17.2 × 10⁻¹⁶ Ω m² along b, 26.2 along a and 36.2 along c, with a harmonic mean of 24.2."]}, "run_times": {"this_property": ["r²SCAN single point with band energies, 5 runs (5 atoms, 480 k-points): from 18 s (bands at 152 k-points) to 34 s (bands at 320 k-points) on 4 vCPUs (AMD EPYC), summing to 2.3 min.", "r²SCAN single point with band energies, 2 runs (5 atoms, 480 k-points): 14 s (bands at 980 k-points) and 24 s (bands at 2,573 k-points) on 16 vCPUs (AMD EPYC).", "BoltzTraP2, band interpolation and Boltzmann transport, 4 runs (5 atoms, 4 bands): from 7 s (152 irreducible k-points) to 60 s (2,573 irreducible k-points) on 4 vCPUs (Intel Xeon), summing to 89 s.", "Together these used 25 vCPU-minutes."]}}